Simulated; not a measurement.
{"fragment": "SiBr2CH3", "formula": "SiCH3Br2", "face": "TiSi(210)", "about": "Part of a network of reactions for the thermal atomic layer deposition of TiSi on itself. The slab was cut from the crystal at rev-vdW-DF2's lattice (a = 6.520, b = 3.632, c = 4.994 Å), and is 8.2 Å thick, with its lowest 56% of atoms held and Si outermost. In rev-vdW-DF2 it had the lowest surface energy of 38 endings of 9 low-index faces that aren't polar, each in its smallest cell, at chemical potentials midway between those of the film's equilibria with its two neighbouring solids. In rev-vdW-DF2's tests of this slab with Cl, CO and an adatom, a finer k-mesh than the energies' moved an energy of adsorption by up to 0.005 eV (0.3%), a wider cell (where the site was the same) by 0.006 eV (0.4%), and more held layers by 0.03 eV (1.6%), where the percentages are of those energies' mean size.", "method": "Plane-wave PAW DFT. rev-vdW-DF2 made the structures and vibrations, from starts that learned potentials proposed, and r²SCAN+rVV10, optB88-vdW and RPBE are single points on those structures. optB88-vdW is close kin to rev-vdW-DF2, so their agreement shows little, and RPBE has no dispersion, so it binds large fragments too weakly. A star marks what is adsorbed. Each fragment is alone in its cell on a clean face, where a film that grows is crowded and rough. Energies are electronic, with no zero-point energy unless they say so. The slab is Ti32Si32, with its lowest 36 atoms held, in a cell of 0.97 nm² by 25 Å, with a dipole correction. Its k-mesh is 2×2 shifted for structures and 3×3 shifted for energies, which are extrapolated from a Gaussian smearing of 0.2 eV. Each energy had a search for lower electronic states. rev-vdW-DF2's also tested for a magnet, and the other methods have spin only where it found one. Free molecules and solids were relaxed in rev-vdW-DF2 too, in cells and meshes of their own, and each method has one cutoff for them and the slab. Atoms count as bonded within 1.22 times the sum of their covalent radii plus 0.1 Å, and hollows of different stacking aren't told apart. Wavenumbers are with the slab held still, so by the reduced mass the stretch of a bond to one of its atoms is too low, by up to about half where that atom is much the lighter.", "search": "The learned potential PET-MAD relaxed 112 starts, which were made by docking it at random sites. It then tried 64 changes to the lowest. Another learned potential relaxed 144 more starts. DFT relaxed 3 of the proposed structures.", "known_errors": ["Against 9 binding energies of H, O and small molecules on Ru, Rh and Ir, derived from measurements, the mean absolute error was 0.33 eV (29% of the mean size) in rev-vdW-DF2, 0.49 (43%) in r²SCAN+rVV10, 0.33 (29%) in optB88-vdW and 0.29 (25%) in RPBE. In rev-vdW-DF2, all of them were too strong. RPBE's error is mostly that of NH₃ and two alkanes, which it binds too weakly or not at all. In rev-vdW-DF2, 7 differences between them of over 0.2 eV (0.61 on average) were 25% off, and 100% had the right sign. So rev-vdW-DF2 missed our pass mark (0.2 eV and 25%, with differences under 50% off and 85% right in sign). Trends between faces are barely tested. No measured case had a halogen, a precursor or a large ligand, or was on Mo or a compound.", "A random 75 early fragments were searched again, about three times as hard and from another seed. In rev-vdW-DF2 that found a state over 0.1 eV lower (3% of a mean formation energy) in 6 of them, by at most 0.8 eV. The larger ones among them had had about 50 to 65 starts on PET-MAD, where later ones have 112."], "first_starts_that_became_something_else_on_PET-MAD": {"SiBrCH3* + Br*": 16, "SiCH3* + 2 Br*": 2}, "formation_energy_eV": {"reaction": "CH4(g) + SiH4(g) + 2 HBr(g) → SiBr2CH3* + 3.5 H2(g)", "rev-vdW-DF2": -3.13, "r²SCAN+rVV10": -3.09, "optB88-vdW": -3.18, "RPBE": -1.68, "range": "1.50 eV, 54% of their mean size (0.09 eV without RPBE)", "signs": "agree"}, "in_rev-vdW-DF2": {"bonded": "Si to 1 Ti; Br to 1 Ti (×2)", "bonds_to_the_slab_Å": {"Si5–Ti(s)": [2.5], "Br6–Ti(s)": [2.71], "Br7–Ti(s)": [2.65]}, "own_bonds_Å": {"C1–H2": 1.1, "C1–H3": 1.1, "C1–H4": 1.1, "C1–Si5": 1.89, "Si5–Br6": 2.49, "Si5–Br7": 2.48}, "bader_charge_e": -0.66, "bader_charges_e": {"C1": -0.7, "H2": 0.03, "H3": 0.02, "H4": 0.03, "Si5": 1.17, "Br6": -0.6, "Br7": -0.6}, "work_function_eV": {"clean": 4.59, "with_it": 4.56}, "d_band_centre_of_the_bonded_atoms_when_clean_eV": 1.03, "largest_move_of_a_slab_atom_Å": 0.2, "wavenumbers_cm-1": "43 53 55 95 111 118 142 147 180 193 219 274 656 741 754 1210 1389 1392 2933 3014 3035", "poses_and_their_eV_above_it_on_the_structures_mesh": [["Si to 1 Ti; Br to 1 Ti (×2)", 0.0], ["Si to 1 Ti; Br to 1 Ti (×2)", 0.24]], "structure_Å": "C1 0.00 0.00 3.13; H2 -0.51 -0.25 4.07; H3 0.24 1.08 3.12; H4 0.94 -0.57 3.06; Si5 -1.06 -0.40 1.62; Br6 -3.16 0.68 2.39; Br7 -1.74 -2.68 2.34; Ti(s) -0.63 -0.14 -0.82; Ti(s) -3.51 1.20 -0.24; Ti(s) -1.27 -3.18 -0.21"}, "run_times": ["a search for a fragment's poses with the learned potential PET-MAD (71 atoms): 259 s on 16 vCPUs (Intel Xeon).", "relaxations with a learned potential, and not DFT (71 atoms): 18 s on one shared H100.", "rev-vdW-DF2 relaxation of a slab, 4 runs (64 to 71 atoms): 52 to 110 s each on 16 vCPUs (AMD EPYC, Intel Xeon).", "rev-vdW-DF2 single point on a slab, with a search for lower electronic states, 3 runs (64 to 71 atoms): 60 to 227 s each on 16 vCPUs (AMD EPYC, Intel Xeon).", "r²SCAN+rVV10 single point on a slab, with a search for lower electronic states, 2 runs (64 to 71 atoms): 214 to 346 s each on 16 vCPUs (Intel Xeon).", "optB88-vdW single point on a slab, with a search for lower electronic states, 2 runs (64 to 71 atoms): 51 to 72 s each on 16 vCPUs (Intel Xeon).", "RPBE single point on a slab, with a search for lower electronic states, 2 runs (64 to 71 atoms): 26 to 32 s each on 16 vCPUs (Intel Xeon).", "rev-vdW-DF2 force constants of an adsorbate by finite differences in the DFT code, 2 runs (71 atoms): 265 to 329 s each on 16 vCPUs (Intel Xeon)."]}